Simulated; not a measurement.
{"formula": "LiCa2PaS5", "space_group": "Cmc2_1", "property": "relaxed structure and formation energy", "method": {"name": "r²SCAN+rVV10", "program": "dft", "known_error": "On compounds of Pa to Cm in our tests, with or without rVV10, it missed over 50 measured formation enthalpies by 0.07 to 0.08 eV per atom and 147 volumes by 2.2% on average. Its competing phases and elements may have used any of our builds. Put on one zero, their energies agreed within 0.13 meV per atom in nine of ten, but about one magnetic run in fifty ended in another state."}, "notes": ["A learned potential took the relaxation's first steps, and DFT finished it. No distortion of lower symmetry was looked for, except any that an order of spins or orbitals brings, so the crystal may be unstable against one.", "The values with spin–orbit coupling rest on a further run, with no atom moved. All the others leave it out. With Pa to Cm we haven't tested the coupling's effect on the formation energy against measurement, and it can differ much between functionals and between programs.", "The hull is built from a list of measured and predicted phases of these elements, in the same method. Most of those were relaxed by a learned potential and then loosely by DFT, which in a few left the potential's cell as it was.", "In our tests the cohesive energies of Th to Cm missed by up to 1 eV per atom.", "A label such as Ca1 counts that element's sites, in the structure's order.", "The formation energy is relative to bcc Li, fcc Ca, tetragonal Pa and orthorhombic S₈.", "Our list of phases has no other structure of this formula, so none was compared.", "Few compounds of Pa have been made, so a missing competing phase is likelier than usual.", "Protactinium has no stable isotope, so this crystal is radioactive.", "The gap in r²SCAN+rVV10 is typically 20 to 30% too narrow, by our tests.", "With spin–orbit coupling a gap in r²SCAN+rVV10 is usually too narrow, so it needn't be nearer the real one than the gap without."], "values": {"formation_energy_eV_per_atom": -1.982, "energy_above_hull_meV_per_atom": 83, "cohesive_energy_eV_per_atom": 5.13, "band_gap_eV": 1.9, "gap_is_direct": true, "least_direct_gap_eV": 1.9, "density_g_per_cm3": 3.59, "volume_Å3_per_atom": 24.59, "magnetic_order": "none", "formation_energy_with_spin_orbit_eV_per_atom": -1.99, "band_gap_with_spin_orbit_eV": 1.73, "least_direct_gap_with_spin_orbit_eV": 1.78, "dimensions_of_bonding": 3, "is_polar": true, "nearest_neighbours_Å": {"Li–S": 2.38, "Pa–S": 2.57, "Ca–S": 2.77}, "neighbours": {"Li": "4 S (1 at 2.38, 1 at 2.43 and 2 at 2.45 Å) [LiS₄ tetrahedron, angles 98 to 125°]", "Ca1 and Ca2": "6 S at 2.77 to 3.07 Å", "Pa": "6 S at 2.57 to 2.70 Å [PaS₆ octahedron, angles 82 to 100°]", "S1": "1 Li at 2.38 Å and 4 Ca at 2.77 Å", "S2": "1 Pa at 2.61 Å and 4 Ca at 2.83 Å", "S3": "1 Li at 2.43 Å, 2 Pa at 2.70 Å and 1 Ca at 2.89 Å", "S4": "2 Pa at 2.66 Å (99° apart) and 1 Ca at 3.04 Å", "S5": "2 Li at 2.45 Å, 1 Pa at 2.57 Å and 2 Ca at 2.91 and 3.07 Å"}, "shortest_distances_of_other_pairs_Å": {"Li–Ca": 3.42, "Li–Pa": 3.49, "Ca–Ca": 3.78}, "lowest_mixture_of_other_formulas": [{"formula": "CaS", "space_group": "Fm-3m", "share_of_atoms": 0.444, "formation_energy_eV_per_atom": -2.485, "structure_is_from": "the Materials Project"}, {"formula": "Li3PaS4", "space_group": "P2/c", "share_of_atoms": 0.296, "formation_energy_eV_per_atom": -1.688, "structure_is_from": "Alexandria"}, {"formula": "Pa2S5", "space_group": "C2/c", "share_of_atoms": 0.259, "formation_energy_eV_per_atom": -1.776, "structure_is_from": "Alexandria"}], "energy_above_that_mixture_meV_per_atom": 83}, "structure": {"cell": {"a": 4.035, "b": 16.022, "c": 13.695}, "sites": [["Li", "4a", 0, 0.09, 0], ["Ca", "4a", 0, 0.4205, 0.0342], ["Ca", "4a", 0, 0.4397, 0.7568], ["Pa", "4a", 0, 0.2665, 0.3779], ["S", "4a", 0, -0.0008, 0.1378], ["S", "4a", 0, 0.1042, 0.3919], ["S", "4a", 0, 0.2414, 0.0086], ["S", "4a", 0, 0.2499, 0.7526], ["S", "4a", 0, 0.4261, 0.4003]], "relaxed_in": "r²SCAN+rVV10", "before_relaxation": {"source": "a calculated one from the Alexandria database", "space_group": "Cmc2_1", "cell": {"a": 4.062, "b": 16.168, "c": 14.214}, "sites": [["Li", "4a", 0, 0.1035, 0], ["Ca", "4a", 0, 0.4344, 0.0229], ["Ca", "4a", 0, 0.4493, 0.7554], ["Pa", "4a", 0, 0.2547, 0.3773], ["S", "4a", 0, 0.005, 0.1303], ["S", "4a", 0, 0.0924, 0.3863], ["S", "4a", 0, 0.2554, 0.0026], ["S", "4a", 0, 0.2602, 0.7578], ["S", "4a", 0, 0.4137, 0.4002]]}}, "notes_on_the_results": {"notes": ["Through its 4 S, Li shares edges with 2 Ca and 2 Pa, and corners with 2 Li (Li–S–Li 111°) and 5 Ca. Through its 6 S, Ca1 shares a face with 1 Ca, edges with 2 Li, 3 Ca and 2 Pa, and corners with 1 Li, 4 Ca (Ca–S–Ca 158 to 173°) and 1 Pa. Through its 6 S, Ca2 shares a face with 1 Ca, edges with 3 Ca and 2 Pa, and corners with 4 Li, 4 Ca (Ca–S–Ca 158 to 173°) and 1 Pa. Through its 6 S, Pa shares edges with 2 Li, 4 Ca and 2 Pa, and corners with 2 Ca.", "No moments survive from a start with parallel spins.", "The band gap is direct, at the zone-boundary point k = (0, 1, 0). Here k is in the reciprocal axes of the conventional cell."]}, "run_times": {"relaxation_and_ground_state": ["The learned potential PET-MAD, first guess at the structure, which DFT may not use (18 atoms): 17 s on 4 vCPUs (Intel Xeon).", "r²SCAN+rVV10 single point, 2 runs (18 atoms): 47 s (20 k-points) and 64 s (24 k-points, spin-polarised) on 4 vCPUs (Intel Xeon).", "r²SCAN+rVV10 single point (18 atoms, 96 k-points): 13 s on 16 vCPUs (Intel Xeon).", "r²SCAN+rVV10 relaxation (18 atoms, 24 k-points, 7 steps): 9 s on 16 vCPUs (AMD EPYC).", "r²SCAN+rVV10 single point with band energies (18 atoms, 24 k-points, bands at 52 k-points): 9 s on 16 vCPUs (AMD EPYC).", "r²SCAN+rVV10 single point with band energies (18 atoms, 24 k-points, bands at 5 k-points): 48 s on 4 vCPUs (Intel Xeon).", "r²SCAN+rVV10+SOC single point with band energies, 2 runs (18 atoms, 20 k-points): 41 s (bands at 8 k-points) and 50 s (with a search for the band edges over many further k-points) on 16 vCPUs (Intel Xeon).", "Together these used 44 vCPU-minutes."]}}